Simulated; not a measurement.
{"material": "amorphous SiO₂/largely crystalline HfO₂ with an oxide layer of 75% Al and 25% Ge", "family": "dipole layers between amorphous silica and largely crystalline hafnia", "design": {"dopant": "Ge", "codopant": "Al", "share": 75}, "added_cations_1e14_per_cm2": {"Al": 5.44, "Ge": 1.81}, "method": "Learned potentials made this structure. NEP89 quenched the two films, and PET-MAD relaxed them, and then, with every mass set to 25 u, melted the middle of the stack at 5000 K, held it at 3200 K for 4.5 ps, cooled it to 1400 K in 9 ps and then to 100 K, and relaxed it. r²SCAN at 500 eV (PAW, Γ point, dipole correction) then relaxed it for up to 12 steps, towards 0.12 eV/Å. Atoms tagged 0 stayed where the potentials put them, and those tagged 2 moved as one body. The undoped stacks' and crystalline oxides' values were calculated beforehand in the DFT code, with the same PAW files. A threshold shift is the vacuum step of a blank, which is the same stack with a layer of HfO₂, less this stack's.", "check_against_measurements": "This method missed its check: for six elements, differences between mean shifts were 0.32 V off, where 0.25 was allowed and predicting no change gives 0.44. That supports a large change's direction, and not its size. The other quantities are unchecked. Measured with Al alone, in other stacks: +40 mV for each 10¹⁴/cm² (Suarez-Segovia et al., IEEE Electron Device Letters), and +0.12 V for 0.56 nm of its oxide (Zheng et al., IEEE Transactions on Electron Devices, 2022). No measured shift was compared for Ge.", "limits": "There is no silicon channel, gate metal or fixed charge, and the layer was put at the interface by hand. The potentials have no explicit long-range electrostatics. PET-MAD's energies favour large dipoles more than r²SCAN's do, so it probably exaggerates differences between layers. The slab's free faces can set its gap. The melt's height is fixed by an assumed volume for each oxide, which the added thickness mostly repeats.", "note": "This is one small glass. Its step scatters from glass to glass by 0.6 to 1.2 V, depending on the layer, so only the mean of many is a prediction. A state's shares are as the DFT code divides it among the atoms, and another division would give other shares.", "zero_of_the_shifts": "The blank only adds HfO₂ to HfO₂, which should shift nothing, yet its vacuum step lies 0.26 ± 0.05 V from that of the stack with no layer, for an unknown cause. So the zero of these shifts is unsure by about that much, and those from the blank were mostly more negative than the measured ones.", "threshold_shift_of_all_cells_V": {"mean": 0.224, "standard_error": 0.083, "cells": 125, "mean_from_the_stack_with_no_layer": 0.476}, "r2SCAN": {"vacuum_step_hafnia_less_silica_eV": 0.367, "slab_gap_eV": 3.127, "highest_filled_state_shares": {"O": 0.96, "Si": 0.0, "Hf": 0.04, "Al": 0.0, "Ge": 0.0}, "lowest_empty_state_shares": {"O": 0.4, "Si": 0.02, "Hf": 0.55, "Al": 0.03, "Ge": 0.01}, "threshold_shift_V": -1.394, "largest_force_left_eV_per_angstrom": 0.348, "dopants": {"Al": {"effective_coordination_number": 4.15, "oxygen_bond_angstrom": 1.788, "share_of_its_oxygens_on_Si": 0.21, "share_of_its_oxygens_on_Hf": 0.92}, "Ge": {"effective_coordination_number": 4.49, "oxygen_bond_angstrom": 1.785, "share_of_its_oxygens_on_Si": 0.11, "share_of_its_oxygens_on_Hf": 0.89}}, "Si_O_Si_bridges": 46, "oxygens_on_one_Si": 5, "O_O_bonds": 0}, "structure_from_the_learned_potentials": {"cell_angstrom": [10.5, 10.5, 29.0], "elements": "O Si O Si O O O O O O Si O Si O O O O Si O Si O O O Si O O Si O O O O Si Si Si O O Si O Si O O O O O O O Si Si Si O Si O Si Si O Si O O O O Si O Si Si O O O O O O Si O O Hf O O O O O O O Hf O O Hf O O Hf Hf Hf Hf O O O O O Hf O O O O O Hf O Hf Hf Hf O Hf O Hf Hf O O O Hf O Hf Hf O O O O Hf O O O O O O Hf O O Hf O O Hf O O Hf Hf O O O O O O O O O Al Ge O Al Al O Al Ge Al O O O O Al O", "tags": "100011000101101101011011100110011111000111001110001001111000010000000100112112122211122211122211212112212121122112112112212212222112221121122211111111111111111111111", "positions_angstrom": [[1.115, 2.767, 10.715], [8.499, 0.38, 6.642], [6.005, 5.307, 8.234], [9.253, 5.872, 7.177], [6.844, 2.009, 12.276], [6.944, 3.813, 10.265], [2.183, 1.842, 8.423], [8.112, 10.235, 8.085], [0.698, 2.908, 6.502], [6.129, 9.078, 9.614], [9.8, 2.844, 7.349], [10.248, 6.855, 10.924], [0.969, 1.704, 9.52], [5.594, 0.103, 7.615], [3.058, 3.391, 12.258], [8.987, 0.65, 11.521], [1.512, 9.627, 8.091], [6.378, 8.358, 11.035], [10.091, 1.973, 8.686], [9.047, 7.457, 9.965], [4.365, 3.84, 9.947], [7.318, 10.379, 5.63], [6.782, 0.974, 9.978], [4.029, 4.36, 11.443], [3.372, 1.573, 15.146], [7.854, 5.862, 6.344], [1.434, 7.113, 6.328], [0.001, 9.092, 12.288], [2.897, 8.268, 10.025], [1.994, 0.681, 6.062], [9.397, 4.352, 7.715], [0.481, 7.537, 12.231], [10.083, 10.042, 11.03], [1.489, 3.002, 12.268], [9.957, 4.658, 15.039], [4.941, 7.887, 11.647], [5.011, 2.874, 6.427], [5.503, 6.865, 6.127], [4.252, 7.87, 6.134], [7.554, 7.288, 10.656], [2.108, 7.586, 12.325], [0.818, 0.297, 10.337], [9.069, 6.907, 8.44], [4.816, 9.271, 5.419], [9.348, 9.052, 9.981], [3.456, 5.83, 11.17], [6.803, 3.634, 11.889], [2.5, 8.381, 8.483], [2.096, 2.129, 6.818], [8.59, 2.023, 6.619], [3.383, 7.42, 11.315], [5.71, 4.23, 5.846], [5.738, 3.947, 9.11], [0.626, 5.186, 14.035], [7.85, 4.122, 13.049], [7.384, 0.74, 11.447], [0.609, 4.289, 12.692], [1.685, 7.072, 7.947], [0.053, 6.23, 6.209], [9.991, 10.393, 6.336], [1.025, 9.971, 6.561], [5.414, 4.356, 12.295], [6.66, 10.376, 8.797], [6.28, 5.552, 6.633], [3.852, 8.416, 7.601], [5.303, 1.534, 5.545], [3.381, 3.003, 6.393], [5.571, 2.79, 7.971], [1.128, 8.597, 5.733], [1.205, 1.773, 13.291], [5.718, 0.02, 5.992], [2.946, 6.941, 5.642], [1.056, 10.416, 19.868], [8.201, 6.149, 14.48], [6.441, 9.334, 21.762], [0.485, 9.927, 17.443], [2.019, 7.679, 18.671], [6.438, 4.088, 21.763], [9.878, 1.464, 18.479], [8.191, 3.761, 23.574], [8.19, 9.013, 23.575], [4.688, 5.202, 22.056], [9.66, 7.822, 18.804], [7.421, 4.535, 15.532], [9.683, 3.207, 19.549], [9.939, 9.336, 21.758], [1.197, 1.319, 23.521], [8.189, 10.45, 22.048], [6.83, 7.995, 16.889], [7.417, 0.59, 16.0], [4.614, 2.399, 16.448], [9.942, 1.361, 21.567], [4.691, 1.319, 23.521], [2.937, 4.089, 21.764], [3.28, 2.529, 18.003], [6.592, 6.088, 17.881], [4.691, 10.449, 22.049], [5.091, 0.356, 19.818], [1.188, 3.759, 23.581], [6.297, 6.651, 15.41], [8.013, 10.435, 19.92], [6.44, 6.612, 21.572], [2.939, 7.865, 23.153], [8.388, 4.919, 19.943], [2.939, 2.612, 23.148], [2.74, 4.13, 19.252], [9.94, 2.615, 23.149], [5.973, 3.657, 17.532], [9.748, 9.776, 19.162], [1.185, 9.012, 23.575], [1.19, 5.2, 22.056], [0.537, 6.456, 18.387], [5.357, 8.696, 17.875], [2.942, 1.366, 21.561], [8.736, 10.078, 14.53], [2.417, 8.539, 16.999], [4.685, 3.759, 23.577], [6.565, 4.455, 19.327], [10.051, 9.078, 15.905], [9.943, 4.084, 21.762], [8.182, 1.322, 23.519], [1.095, 5.223, 19.9], [1.196, 6.572, 23.525], [1.188, 10.452, 22.048], [8.753, 2.208, 15.544], [2.944, 6.615, 21.569], [2.938, 9.34, 21.766], [9.939, 6.611, 21.572], [8.191, 6.571, 23.527], [2.241, 5.133, 17.572], [1.495, 1.177, 18.334], [6.438, 1.362, 21.563], [4.691, 9.009, 23.575], [6.44, 7.863, 23.153], [5.822, 0.892, 17.315], [7.51, 2.614, 19.404], [9.94, 7.868, 23.151], [4.625, 4.701, 19.869], [8.705, 7.47, 15.819], [6.438, 2.614, 23.146], [8.192, 5.201, 22.054], [4.69, 6.569, 23.531], [6.429, 9.42, 15.255], [1.258, 2.746, 19.598], [2.06, 5.227, 14.654], [6.866, 9.724, 12.07], [3.108, 10.386, 17.658], [9.926, 4.168, 17.782], [10.444, 6.653, 13.535], [6.244, 2.054, 15.026], [4.755, 10.255, 18.257], [6.009, 5.15, 16.444], [0.924, 2.117, 16.225], [7.571, 3.103, 14.559], [6.694, 1.109, 19.818], [1.296, 9.967, 15.039], [3.014, 5.602, 16.043], [1.702, 1.174, 14.896], [7.431, 9.111, 13.822], [8.321, 9.664, 17.198], [7.62, 7.516, 13.214], [3.552, 7.236, 16.143], [4.437, 4.507, 15.827], [10.024, 3.257, 16.28], [0.738, 7.484, 16.386]]}, "structure_after_r2SCAN": {"cell_angstrom": [10.5, 10.5, 29.0], "elements": "O Si O Si O O O O O O Si O Si O O O O Si O Si O O O Si O O Si O O O O Si Si Si O O Si O Si O O O O O O O Si Si Si O Si O Si Si O Si O O O O Si O Si Si O O O O O O Si O O Hf O O O O O O O Hf O O Hf O O Hf Hf Hf Hf O O O O O Hf O O O O O Hf O Hf Hf Hf O Hf O Hf Hf O O O Hf O Hf Hf O O O O Hf O O O O O O Hf O O Hf O O Hf O O Hf Hf O O O O O O O O O Al Ge O Al Al O Al Ge Al O O O O Al O", "tags": "100011000101101101011011100110011111000111001110001001111000010000000100112112122211122211122211212112212121122112112112212212222112221121122211111111111111111111111", "positions_angstrom": [[1.073, 2.978, 10.602], [8.499, 0.38, 6.642], [6.005, 5.307, 8.234], [9.253, 5.872, 7.177], [6.975, 2.251, 12.206], [6.947, 3.937, 10.227], [2.183, 1.842, 8.423], [8.112, 10.235, 8.085], [0.698, 2.908, 6.502], [6.238, 9.136, 9.742], [9.8, 2.844, 7.349], [10.372, 7.0, 10.815], [0.978, 1.79, 9.522], [5.594, 0.103, 7.615], [2.976, 3.632, 12.212], [9.007, 0.814, 11.331], [1.512, 9.627, 8.091], [6.499, 8.433, 11.253], [10.091, 1.973, 8.686], [9.104, 7.559, 9.915], [4.35, 3.882, 9.928], [7.318, 10.379, 5.63], [6.766, 1.104, 9.873], [4.013, 4.511, 11.381], [3.36, 2.083, 14.959], [7.854, 5.862, 6.344], [1.434, 7.113, 6.328], [-0.042, 9.241, 12.251], [2.866, 8.371, 10.025], [1.994, 0.681, 6.062], [9.397, 4.352, 7.715], [0.49, 7.701, 12.156], [10.093, 10.177, 10.954], [1.401, 3.29, 12.148], [9.684, 4.894, 14.872], [4.925, 8.042, 11.664], [5.011, 2.874, 6.427], [5.503, 6.865, 6.127], [4.252, 7.87, 6.134], [7.658, 7.366, 10.622], [2.108, 7.704, 12.333], [0.906, 0.415, 10.381], [9.069, 6.907, 8.44], [4.816, 9.271, 5.419], [9.453, 9.149, 9.884], [3.478, 5.982, 11.068], [6.815, 3.846, 11.854], [2.5, 8.381, 8.483], [2.096, 2.129, 6.818], [8.59, 2.023, 6.619], [3.407, 7.562, 11.318], [5.71, 4.23, 5.846], [5.738, 3.947, 9.11], [0.399, 5.42, 13.95], [7.816, 4.552, 12.94], [7.399, 0.953, 11.348], [0.53, 4.577, 12.57], [1.685, 7.072, 7.947], [0.053, 6.23, 6.209], [9.991, 10.393, 6.336], [1.025, 9.971, 6.561], [5.385, 4.501, 12.24], [6.66, 10.376, 8.797], [6.28, 5.552, 6.633], [3.852, 8.416, 7.601], [5.303, 1.534, 5.545], [3.381, 3.003, 6.393], [5.571, 2.79, 7.971], [1.128, 8.597, 5.733], [1.092, 2.069, 13.158], [5.718, 0.02, 5.992], [2.946, 6.941, 5.642], [0.808, 11.138, 19.631], [8.007, 6.615, 14.199], [6.313, 10.144, 21.512], [0.255, 10.623, 17.26], [1.628, 8.355, 18.457], [6.31, 4.897, 21.514], [9.837, 2.497, 18.024], [8.063, 4.571, 23.325], [8.062, 9.822, 23.326], [4.56, 6.011, 21.807], [9.245, 8.377, 18.439], [7.308, 5.162, 15.421], [9.638, 4.049, 19.414], [9.811, 10.145, 21.509], [1.069, 2.128, 23.272], [8.061, 11.26, 21.799], [6.829, 8.615, 16.811], [7.148, 1.159, 15.741], [4.494, 3.081, 16.249], [9.814, 2.17, 21.318], [4.563, 2.128, 23.272], [2.809, 4.898, 21.514], [3.171, 3.205, 17.806], [6.5, 6.729, 17.716], [4.563, 11.259, 21.8], [4.988, 1.099, 19.577], [1.06, 4.569, 23.332], [6.213, 7.261, 15.277], [7.944, 11.208, 19.634], [6.312, 7.421, 21.323], [2.811, 8.675, 22.904], [8.288, 5.702, 19.698], [2.811, 3.422, 22.899], [2.619, 4.812, 19.085], [9.812, 3.424, 22.9], [5.817, 4.317, 17.378], [9.581, 10.275, 18.937], [1.057, 9.822, 23.326], [1.062, 6.009, 21.807], [0.238, 7.018, 18.109], [5.367, 9.36, 17.732], [2.814, 2.175, 21.312], [8.551, 10.719, 14.278], [2.14, 9.182, 16.793], [4.557, 4.569, 23.328], [6.451, 5.157, 19.163], [9.891, 9.805, 15.627], [9.815, 4.894, 21.513], [8.055, 2.132, 23.27], [0.865, 5.861, 19.67], [1.068, 7.381, 23.276], [1.06, 11.261, 21.799], [8.634, 2.637, 15.579], [2.816, 7.425, 21.32], [2.81, 10.149, 21.517], [9.811, 7.42, 21.322], [8.063, 7.38, 23.278], [2.116, 5.823, 17.432], [1.392, 1.867, 18.14], [6.31, 2.171, 21.314], [4.563, 9.818, 23.326], [6.312, 8.672, 22.904], [5.624, 1.534, 17.083], [7.442, 3.361, 19.205], [9.812, 8.677, 22.902], [4.498, 5.436, 19.64], [8.466, 8.305, 15.117], [6.31, 3.423, 22.897], [8.063, 6.01, 21.805], [4.562, 7.378, 23.282], [6.273, 9.93, 15.12], [1.17, 3.422, 19.433], [1.792, 5.592, 14.628], [6.843, 10.048, 12.056], [2.955, 10.954, 17.523], [9.867, 4.994, 17.575], [10.231, 6.879, 13.394], [6.191, 2.773, 14.857], [4.627, 10.879, 18.065], [5.866, 5.793, 16.29], [0.929, 2.652, 16.045], [7.686, 3.699, 14.558], [6.591, 1.858, 19.574], [1.267, 10.482, 14.957], [2.825, 6.22, 15.87], [1.695, 1.684, 14.764], [7.366, 9.463, 13.814], [8.203, 10.317, 16.972], [7.163, 7.917, 12.889], [3.267, 7.885, 15.918], [4.292, 5.186, 15.646], [9.9, 3.552, 16.47], [0.41, 8.135, 16.156]]}, "run_times": ["melt and quench of 2 cells with the learned potential PET-MAD, 64 runs (165 atoms): 2,256 to 6,742 s each on 4 vCPUs (AMD EPYC, Intel Xeon).", "r²SCAN relaxation, 128 runs (165 atoms): 96 to 715 s each on 16 vCPUs (AMD EPYC, Intel Xeon).", "HSE06 single point, 4 runs (165 atoms): 383 to 537 s each on 16 vCPUs (AMD EPYC)."]}